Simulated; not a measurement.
{"formula": "ScZr2Ga9", "space_group": "P4/mmm", "property": "plasma frequency and Fermi velocity", "method": {"name": "r²SCAN", "program": "The DFT code and BoltzTraP2 26.3.1", "known_error": "In our tests on 28 metals, its plasma frequencies missed the measured ones by 13% in the median and were mostly too high, most of all in the magnets Fe and FeSn, at 1.7 and 2.6 times the measured."}, "notes": ["BoltzTraP2 interpolated the bands from 4416 irreducible k-points. The sums over the Fermi surface are at 300 K, without spin–orbit coupling. The plasma frequency is Drude's, unscreened. All electrons are taken to have one mean free path λ, which isn't calculated. Correlations that make electrons heavier are left out."], "structure": {"cell": {"a": 4.074, "c": 12.304}, "sites": [["Sc", "1a", 0, 0, 0], ["Zr", "2g", 0, 0, 0.3336], ["Ga", "1c", 0.5, 0.5, 0], ["Ga", "2e", 0, 0.5, 0.5], ["Ga", "2h", 0.5, 0.5, 0.3322], ["Ga", "4i", 0, 0.5, 0.1643]], "relaxed_in": "r²SCAN", "starting_structure": "a calculated one from the Alexandria database"}, "values": {"plasma_frequency_eV": 6.33, "rms_fermi_velocity_1e5_m_per_s": 9.27, "resistivity_times_mean_free_path_1e-16_ohm_m2": 12.3, "lowest_plasma_frequency_eV": 6.32, "highest_plasma_frequency_eV": 6.33, "resistivity_times_mean_free_path_along_best_axis_1e-16_ohm_m2": 12.2, "resistivity_times_mean_free_path_along_worst_axis_1e-16_ohm_m2": 12.6}, "ground_state": {"method": "r²SCAN", "program": "dft", "energy_above_hull_meV_per_atom": 22, "magnetic_order": "none"}, "notes_on_the_results": {"notes": ["The plasma frequency is 6.32 eV in the ab plane and 6.33 along c, with a root mean square of 6.33. On their own k-mesh, these sums have 0.30 states per eV and atom at the Fermi level.", "The resistivity times λ is 12.2 × 10⁻¹⁶ Ω m² in the ab plane and 12.6 along c, with a harmonic mean of 12.3."]}, "run_times": {"this_property": ["r²SCAN single point with band energies (12 atoms, 256 k-points, bands at 50 k-points): 24 s on 4 vCPUs (AMD EPYC).", "r²SCAN single point with band energies, 12 runs (12 atoms, 256 k-points): from 12 s (bands at 112 k-points) to 54 s (bands at 320 k-points) on 16 vCPUs (AMD EPYC), summing to 6.1 min.", "BoltzTraP2, band interpolation and Boltzmann transport, 5 runs (12 atoms): from 15 s (6 bands, 50 irreducible k-points) to 38 s (7 bands, 1,656 irreducible k-points) on 4 vCPUs (AMD EPYC), summing to 1.8 min.", "BoltzTraP2, band interpolation and Boltzmann transport (12 atoms, 7 bands, 4,416 irreducible k-points): 2.0 min on 32 vCPUs (AMD EPYC).", "Together these used 2.8 vCPU-hours."]}}